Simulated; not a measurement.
{"formula": "Ag5Al3", "space_group": "Fmm2", "property": "electric field gradients and quadrupole couplings", "method": {"name": "r²SCAN", "program": "dft", "known_error": "In our tests on 74 crystals, 83 quadrupole couplings of various elements lay typically 10% from the measured ones, and within 25% four times in five, though small ones can be far off."}, "notes": ["The gradients are for atoms at rest. Vzz is the tensor's principal value of largest size. A coupling is the size of eQVzz/h, for the isotope's tabulated quadrupole moment Q (Stone, IAEA, INDC(NDS)-0833, 2021). A site's number counts its element's sites in the structure's order."], "caution": "Some of these results are doubtful; see the notes after them.", "structure": {"cell": {"a": 5.904, "b": 7.975, "c": 11.243}, "sites": [["Ag", "4a", 0, 0, 0], ["Ag", "4a", 0, 0, 0.2471], ["Ag", "4a", 0, 0, 0.5145], ["Ag", "8b", 0.25, 0.25, 0.3719], ["Al", "4a", 0, 0, 0.7578], ["Al", "8b", 0.25, 0.25, 0.1239]], "relaxed_in": "r²SCAN", "starting_structure": "a calculated one from the Alexandria database"}, "values": {"sites": {"Ag1": {"Vzz_1e21_V_per_m2": -1.71, "asymmetry": 0.2}, "Ag2": {"Vzz_1e21_V_per_m2": 2.28, "asymmetry": 0.82}, "Ag3": {"Vzz_1e21_V_per_m2": -1.42, "asymmetry": 0.02}, "Ag4": {"Vzz_1e21_V_per_m2": null}, "Al1": {"Vzz_1e21_V_per_m2": -1.15, "asymmetry": 0.48, "Vzz_axis": "along c (towards a neighbouring Ag)", "isotope": "27Al", "quadrupole_coupling_size_MHz": 4.07, "highest_NQR_line_MHz": 1.17}, "Al2": {"Vzz_1e21_V_per_m2": -0.83, "asymmetry": 0.7, "Vzz_axis": "along c (towards a neighbouring Ag)", "isotope": "27Al", "quadrupole_coupling_size_MHz": 2.96, "highest_NQR_line_MHz": 0.822}}}, "ground_state": {"method": "r²SCAN", "program": "dft", "energy_above_hull_meV_per_atom": 34, "magnetic_order": "none"}, "notes_on_the_results": {"notes": ["In 10²¹ V/m², Vzz comes out as +0.43 (asymmetry 0.77) at Ag4. That isn't given as a value, since it changes much with the k-points.", "At Al2, a coarser mesh of k-points changes the gradient by 6%.", "By Löwdin's projections, Al1's p orbital along the axis of Vzz holds 0.93 electrons, and the two across it 0.82 each on average; Al2's p orbital along the axis of Vzz holds 0.94 electrons, and the two across it 0.80 each on average. These counts move charge from anions to cations, so they compare only between sites with like neighbours, and to about 0.03 electron. In our tests an imbalance of under 0.2 electron followed the gradient poorly.", "At Ag1, Ag2 and Ag3, a coarser mesh of k-points may change the gradient by up to a quarter, or by 0.04 × 10²¹ V/m² where it is small.", "Where the asymmetry is near 1, Vzz's sign and axis say little.", "The remaining notes are on the crystal's structure and ground state.", "Another structure of this formula, one from Alexandria in space group C2/m, lies 13 meV per atom below the crystal."]}, "run_times": {"this_property": ["r²SCAN single point with electric field gradients, 2 runs (8 atoms): 19 s (1,440 k-points) and 45 s (3,072 k-points) on 16 vCPUs (Intel Xeon).", "r²SCAN single point (8 atoms, 720 k-points): 61 s on 4 vCPUs (Intel Xeon).", "Together these used 21 vCPU-minutes."]}}